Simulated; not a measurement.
{"formula": "ZrTiO4", "space_group": "I4_1md", "property": "elastic stiffness", "method": {"name": "r²SCAN, from the stresses under strains of about 1% with the atoms relaxed, at 0 K", "program": "dft", "known_error": "In our tests of r²SCAN on semiconductors and insulators without moments, the bulk modulus was typically 6% from the measured one (167 crystals), and the shear modulus 4%, mostly too high (57)."}, "notes": ["The constants are the independent ones, in Voigt's notation, with x along a and y in the plane of a and b.", "The first three moduli are a polycrystal's, as Hill's means of Reuss's and Voigt's bounds, and they give the sound speeds and the Debye temperature. The hydrostatic bulk modulus is a single crystal's, in the limit of zero pressure. The minimum conductivity is Cahill's estimate of what vibrations alone would carry in the same solid fully disordered, at high temperature, and isn't the crystal's.", "An elastically stable crystal can still have unstable vibrations.", "The remaining notes are on the crystal's structure and ground state.", "The gap in r²SCAN is typically 20 to 30% too narrow, by our tests."], "caution": "Some of these results are doubtful; see the notes after them.", "structure": {"cell": {"a": 6.696, "c": 6.219}, "sites": [["Zr", "4a", 0, 0, 0], ["Ti", "4a", 0, 0, 0.4996], ["O", "8b", 0, 0.1915, 0.2669], ["O", "8b", 0, 0.1964, 0.7361]], "relaxed_in": "r²SCAN", "starting_structure": "a calculated one from the Alexandria database"}, "values": {"bulk_modulus_GPa": 223, "shear_modulus_GPa": 100, "young_modulus_GPa": 262, "poisson_ratio": 0.3, "elastically_stable": true, "density_g_per_cm3": 4.84, "hydrostatic_bulk_modulus_GPa": 218, "bulk_modulus_bounds_GPa": [218, 227], "shear_modulus_bounds_GPa": [84.2, 117], "universal_anisotropy_index": 2.0, "bulk_over_shear_modulus": 2.22, "young_moduli_along_x_y_z_GPa": [382, 382, 392], "linear_compressibilities_along_x_y_z_per_TPa": [1.86, 1.86, 0.87], "longitudinal_sound_speed_km_per_s": 8.58, "transverse_sound_speed_km_per_s": 4.55, "mean_sound_speed_km_per_s": 5.09, "debye_temperature_K": 669, "minimum_lattice_thermal_conductivity_W_per_m_K": 1.9}, "measured": ["Measured on ZrTiO4 (alloy, Pbcn): Young's modulus 161 GPa (impulse excitation on ceramics of several porosities).", "Measured on ZrTiO4 (columbite-type (alpha-PbO2), disordered cations, Pbcn): bulk modulus 144 GPa (ceramic, 300 K, high-pressure x-ray diffraction).", "Measured on ZrTiO4 (orthorhombic, Pbcn): density 5.06 g/cm³.", "Measured on ZrTiO4 (orthorhombic, Pbcn): density 5.15 g/cm³ (theoretical density from unit cell)."], "ground_state": {"method": "r²SCAN", "program": "dft", "energy_above_hull_meV_per_atom": 63, "magnetic_order": "none"}, "notes_on_the_results": {"notes": ["The crystal is so anisotropic that its polycrystal's shear modulus, and what follows from that, is only a rough guide.", "The remaining notes are on the crystal's structure and ground state.", "Another structure of this formula, one from Alexandria in space group P2/c, lies 59 meV per atom below the crystal."]}, "run_times": {"this_property": ["r²SCAN relaxation in a fixed cell for the elastic constants, 2 runs (12 atoms, 5×5×5 k-mesh): 18 s (6 steps) and 35 s (11 steps) on 16 vCPUs (Intel Xeon).", "r²SCAN relaxation in a fixed cell for the elastic constants, 3 runs (12 atoms, 5×5×5 k-mesh): from 24 s (4 steps) to 46 s (6 steps) on 4 vCPUs (Intel Xeon), summing to 1.9 min.", "Together these used 22 vCPU-minutes."]}}